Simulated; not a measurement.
{"formula": "MgAs2", "space_group": "I4_122", "property": "vacancy", "of": {"defect": "As vacancy", "charge": 0}, "method": {"name": "r²SCAN supercell, relaxed in a fixed cell", "program": "dft", "known_error": "In 25 pure metals the vacancy's energy was 0.3 eV from the measured one on average and up to 1.1 eV off, and five vacancies other than O's in compounds with a gap were 0.2 to 1.1 eV too low; no alloy or metallic compound was checked, and of magnetic compounds only two oxides, whose O vacancies were 0.3 and 0.9 eV too high."}, "notes": ["It is in a supercell of 72 atoms that repeats every 11.2 Å.", "In the compound the chemical potential of As is at most its element's, and wherever it is lower, the vacancy costs less by as much.", "Only the neutral defect was calculated, though in a crystal with a gap a charged one may cost less.", "The remaining notes are on the crystal's structure and ground state.", "The gap in r²SCAN is typically 20 to 30% too narrow, by our tests."], "caution": "The crystal's structure or ground state is in some doubt; see the notes after the results.", "values": {"formation_energy_with_its_atom_put_in_its_element_eV": 2.18, "the_same_with_no_atom_moved_eV": 2.45, "element_as": "black As (space group Cmce, not its usual form)", "change_of_net_moment_muB": 1.0}, "structure": {"cell": {"a": 7.945, "c": 4.602}, "sites": [["Mg", "4a", 0, 0, 0], ["As", "8f", 0.4432, 0.25, 0.125]], "relaxed_in": "r²SCAN", "starting_structure": "a calculated one from the Alexandria database"}, "ground_state": {"method": "r²SCAN", "program": "dft", "energy_above_hull_meV_per_atom": 46, "magnetic_order": "none"}, "notes_on_the_results": {"notes": ["Relaxing moves the nearest atoms: 2 As by 0.30 Å inwards; 2 Mg by 0.05 Å inwards. The distances that shorten by 0.4 Å or more, to under 3.6 Å, are 2 As–Mg from 3.52 to 3.04 Å and 1 As–As from 3.84 to 3.42 Å.", "The crystal's gap in r²SCAN is 1.18 eV, and the vacancy leaves 1.0 electrons in it, about 0.3 eV above the valence band. Its empty levels lie down to about 0.2 eV under the conduction band.", "A learned potential (PET-OMat) gave DFT its first guess. It also pushed the atoms around this vacancy to look for other minima, and the lowest that it reached in that way led DFT to the same energy as another starting structure. From the undistorted crystal, DFT reached the same energy.", "The remaining notes are on the crystal's structure and ground state.", "Only estimates put some other structures of this formula higher, so one may still be lower. They rest on stored DFT results in the DFT code's r²SCAN+rVV10, shifted by a fit to the scale of the DFT code's r²SCAN. Only the shift depends on structures that a learned potential relaxed."]}, "run_times": {"this_property": ["The learned potential PET-OMat, relaxations of a supercell with a vacancy (71 atoms, 1 defect position): 29 s on 16 vCPUs (Intel Xeon).", "r²SCAN relaxation in a fixed cell, 7 runs (4 k-points): from 28 s (71 atoms, 5 steps) to 2.0 min (71 atoms, spin-polarised, 9 steps) on 16 vCPUs (Intel Xeon), summing to 7.2 min.", "r²SCAN single point, 9 runs (71 atoms, spin-polarised): from 38 s (4 k-points) to 99 s (8 k-points) on 16 vCPUs (Intel Xeon), summing to 8.7 min.", "r²SCAN single point, 2 runs (6 atoms): 7 s (48 k-points) and 8 s (96 k-points) on 4 vCPUs (Intel Xeon).", "Together these used 4.4 vCPU-hours.", "Its runs, timed or not, include those on the perfect crystal, but not any shared ones behind its element's energy."]}}